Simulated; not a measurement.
{"formula": "Ba2Ag", "space_group": "C2/m", "property": "Bader charges", "method": {"name": "r²SCAN, with Bader's analysis of the density", "program": "our DFT code", "known_error": "In our tests on over 100 crystals, our DFT code's and VASP's mean charges of an element differed by 0.01 e in the median, and by about 0.3 e at most, in perchlorates, where our DFT code's match a calculation with all the electrons."}, "notes": ["Sites are numbered by element in the order of the structure's list, and are given only where an element's atoms differ by 0.05 e or more.", "A Bader charge is not an oxidation state: in a salt it's usually smaller, and in an alloy it also counts how the atoms share the space.", "Our own script averages the atoms' charges, and gives any maximum of the density on a bond between two like atoms of a non-metal or metalloid to those atoms."], "caution": "Some of these results are doubtful; see the notes after them.", "structure": {"cell": {"a": 15.395, "b": 4.535, "c": 10.179, "beta": 128.55}, "sites": [["Ba", "4i", 0.0872, 0, 0.3988], ["Ba", "4i", 0.3314, 0, 0.9252], ["Ag", "4i", 0.39, 0, 0.3251]], "relaxed_in": "r²SCAN", "starting_structure": "a calculated one from the Alexandria database"}, "values": {"mean_charges_e": null}, "ground_state": {"method": "r²SCAN", "program": "our DFT code", "energy_above_hull_meV_per_atom": 3, "magnetic_order": "ferromagnetic", "kind_of_order_is_decided_in_this_method": false}, "notes_on_the_results": {"notes": ["A run for this analysis departs from the ground state's: a moment differs by 0.16 μB. So one of the two isn't converged, or they are in different states. For that reason its figures, which follow, don't count as the crystal's values.", "Bader charges, in e, as each element's mean: Ba +0.71 and Ag −1.42.", "Where an element's atoms differ, their charges by site are: Ba1 +0.81 and Ba2 +0.61.", "The atoms' regions have mean volumes, in Å³, of: Ba 46.6 and Ag 45.8.", "The remaining notes are on the crystal's structure and ground state.", "The magnetic order is undecided, since no order with opposed spins was tried. DFT often gives a metal weak moments that the real one lacks, so this one's may not be real."]}, "run_times": {"this_property": ["Our DFT code, r²SCAN single point with Bader charges, 2 runs (6 atoms, 375 k-points, spin-polarised): 88 s to 1.7 min each on 16 vCPUs (AMD EPYC)."]}}